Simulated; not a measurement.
{"formula": "Ca2ZrSi4O12", "space_group": "P2_1/m", "property": "relaxed structure and formation energy", "method": {"name": "r²SCAN", "program": "dft", "known_error": "On oxides and halides in our tests, it missed measured formation enthalpies by 0.07 eV per atom and volumes by 1% on average. Its competing phases and elements may have used one too. Put on one zero, their energies agreed within 0.13 meV per atom in nine of ten, but about one magnetic run in fifty ended in another state."}, "notes": ["A learned potential took the relaxation's first steps, and DFT finished it. No distortion of lower symmetry was looked for, except any that an order of spins or orbitals brings, so the crystal may be unstable against one.", "The hull is built from a list of measured and predicted phases of these elements, in the same method. Most of those were relaxed by a learned potential and then loosely by DFT, which in a few left the potential's cell as it was.", "In our tests the cohesive energies of 22 transition metals missed by 0.4 eV per atom on average, and a compound carries its elements' errors in proportion.", "A label such as Ca1 counts that element's sites, in the structure's order.", "The formation energy is relative to fcc Ca, ω-Zr (lower in r²SCAN than its usual form), diamond Si and O₂ molecules.", "Our list of phases has no other structure of this formula, so none was compared.", "The gap in r²SCAN is typically 20 to 30% too narrow, by our tests."], "structure": {"cell": {"a": 5.329, "b": 13.697, "c": 7.416, "beta": 109.05}, "sites": [["Ca", "2a", 0, 0, 0], ["Ca", "2e", 0.1673, 0.25, 0.3132], ["Zr", "2c", 0, 0, 0.5], ["Si", "4f", 0.4315, 0.6401, 0.8846], ["Si", "4f", 0.4338, 0.6381, 0.3199], ["O", "2e", 0.6301, 0.25, 0.6309], ["O", "2e", 0.6943, 0.25, 0.1917], ["O", "4f", 0.209, 0.5667, 0.3437], ["O", "4f", 0.2147, 0.5636, 0.7586], ["O", "4f", 0.2655, 0.1193, 0.5448], ["O", "4f", 0.2744, 0.1327, 0.1201], ["O", "4f", 0.402, 0.6266, 0.0952]], "relaxed_in": "r²SCAN", "before_relaxation": {"source": "a calculated one from the Materials Project", "space_group": "P2_1/m", "cell": {"a": 5.328, "b": 13.707, "c": 7.426, "beta": 108.94}, "sites": [["Ca", "2a", 0, 0, 0], ["Ca", "2e", 0.1654, 0.25, 0.3143], ["Zr", "2c", 0, 0, 0.5], ["Si", "4f", 0.4323, 0.6399, 0.8844], ["Si", "4f", 0.4334, 0.6377, 0.3186], ["O", "2e", 0.6303, 0.25, 0.6353], ["O", "2e", 0.6928, 0.25, 0.1887], ["O", "4f", 0.2074, 0.567, 0.3428], ["O", "4f", 0.2139, 0.5645, 0.7569], ["O", "4f", 0.2666, 0.1189, 0.5452], ["O", "4f", 0.2735, 0.1328, 0.1209], ["O", "4f", 0.4039, 0.6246, 0.0948]]}}, "values": {"formation_energy_eV_per_atom": -3.27, "energy_above_hull_meV_per_atom": 12, "cohesive_energy_eV_per_atom": 6.57, "band_gap_eV": 5.62, "gap_is_direct": false, "least_direct_gap_eV": 5.76, "density_g_per_cm3": 3.09, "volume_Å3_per_atom": 13.47, "magnetic_order": "none", "dimensions_of_bonding": 3, "is_polar": false, "nearest_neighbours_Å": {"Si–O": 1.58, "Zr–O": 2.06, "Ca–O": 2.32}, "neighbours": {"Ca1": "8 O at 2.32 to 2.67 Å [CaO₈ hexagonal bipyramid]", "Ca2": "6 O (5 at 2.34 to 2.42 and 1 at 2.80 Å) [3 more O at 3.20 to 3.22 Å]", "Zr": "6 O (2 at 2.06, 2 at 2.08 and 2 at 2.12 Å) [ZrO₆ octahedron, angles 84 to 96°]", "Si1 and Si2": "4 O at 1.58 to 1.67 Å [SiO₄ tetrahedron, angles 102 to 118°]", "O1 and O7": "2 Si at 1.63 to 1.64 Å (139 to 164° apart) and 1 Ca at 2.67 to 2.80 Å", "O2": "2 Si at 1.67 Å (129° apart) and 1 Ca at 2.38 Å", "O3, O4 and O5": "1 Si at 1.60 to 1.61 Å, 1 Zr at 2.06 to 2.12 Å (Si–O–Zr 134 to 153°) and 1 Ca at 2.42 to 2.59 Å", "O6": "1 Si at 1.58 Å and 2 Ca at 2.32 and 2.34 Å"}, "shortest_distances_of_other_pairs_Å": {"Si–Si": 3.01, "Ca–Si": 3.24, "Zr–Si": 3.44, "Ca–Zr": 3.71}, "lowest_mixture_of_other_formulas": [{"formula": "CaSiO3", "space_group": "P-1", "share_of_atoms": 0.526, "formation_energy_eV_per_atom": -3.277, "structure_is_from": "the Materials Project"}, {"formula": "ZrSiO4", "space_group": "I4_1/amd", "share_of_atoms": 0.316, "formation_energy_eV_per_atom": -3.422, "structure_is_from": "the Materials Project"}, {"formula": "SiO2", "space_group": "P3_221", "share_of_atoms": 0.158, "formation_energy_eV_per_atom": -3.021, "structure_is_from": "the Materials Project"}], "energy_above_that_mixture_meV_per_atom": 12}, "notes_on_the_results": {"notes": ["Through its 8 O, Ca1 shares edges with 2 Zr and 4 Si, and corners with 2 Ca and 2 Si. Through its 6 O, Ca2 shares edges with 2 Si, and corners with 2 Ca (Ca–O–Ca 122°), 2 Zr and 4 Si. Through its 6 O, Zr shares edges with 2 Ca, and corners with 2 Ca and 6 Si. Through its 4 O, Si1 shares an edge with 1 Ca, and corners with 3 Ca, 1 Zr and 2 Si (Si–O–Si 129 to 164°). Through its 4 O, Si2 shares edges with 2 Ca, and corners with 2 Zr and 2 Si (Si–O–Si 139 to 164°).", "The relaxed crystal is itself among the listed phases, one from the Materials Project, and the Materials Project or the COD lists a sample in its space group.", "No moments survive from a start with parallel spins.", "The band gap is indirect, from the zone-boundary point k = (0, 0, 0.5) to Γ. The least direct gap lies at the zone-boundary point k = (0, 0, 0.5). Here k is in the reciprocal axes of the conventional cell."]}, "run_times": {"relaxation_and_ground_state": ["The learned potential PET-MAD, first guess at the structure, which DFT may not use (38 atoms): 14 s on 4 vCPUs (AMD EPYC).", "r²SCAN single point, 2 runs (38 atoms): 16 s (20 k-points, spin-polarised) and 23 s (80 k-points) on 16 vCPUs (AMD EPYC).", "r²SCAN relaxation (38 atoms, 20 k-points, 6 steps): 17 s on 16 vCPUs (AMD EPYC).", "r²SCAN single point with band energies, 2 runs (38 atoms, 20 k-points): 16 s (bands at 10 k-points) and 19 s (bands at 41 k-points) on 16 vCPUs (AMD EPYC).", "Together these used 25 vCPU-minutes."]}}